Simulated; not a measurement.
{"formula": "KNa2", "space_group": "P6_3/mmc", "property": "relaxed structure and formation energy", "method": {"name": "r²SCAN", "program": "dft", "known_error": "On alloys and other crystals with few anions or none in our tests, it missed measured formation enthalpies by 0.05 eV per atom and volumes by 1.5% on average. Its competing phases and elements may have used one too. Put on one zero, their energies agreed within 0.13 meV per atom in nine of ten, but about one magnetic run in fifty ended in another state."}, "notes": ["A learned potential took the relaxation's first steps, and DFT finished it. No distortion of lower symmetry was looked for, except any that an order of spins or orbitals brings, so the crystal may be unstable against one.", "The hull is built from a list of measured and predicted phases of these elements, in the same method. Most of those were relaxed by a learned potential and then loosely by DFT, which in a few left the potential's cell as it was.", "The states at the Fermi level are averaged over about 0.1 eV.", "A label such as Na1 counts that element's sites, in the structure's order.", "The formation energy is relative to bcc K and bcc Na.", "Our list of phases has no other structure of this formula, so none was compared."], "structure": {"cell": {"a": 7.475, "c": 12.242}, "sites": [["K", "4f", "1/3", "2/3", 0.0619], ["Na", "2a", 0, 0, 0], ["Na", "6h", 0.8326, 0.6652, 0.25]], "relaxed_in": "r²SCAN", "before_relaxation": {"source": "a calculated one from the Materials Project", "space_group": "P6_3/mmc", "cell": {"a": 7.389, "c": 12.421}, "sites": [["K", "4f", "1/3", "2/3", 0.0622], ["Na", "2a", 0, 0, 0], ["Na", "6h", 0.8329, 0.6658, 0.25]]}}, "values": {"formation_energy_eV_per_atom": -0.003, "energy_above_hull_meV_per_atom": 0, "cohesive_energy_eV_per_atom": 1.0, "band_gap_eV": 0.0, "states_at_fermi_level_per_eV_per_atom": 0.56, "unenhanced_sommerfeld_coefficient_mJ_per_K2_per_mol_of_atoms": 1.32, "density_g_per_cm3": 0.95, "volume_Å3_per_atom": 49.37, "magnetic_order": "none", "dimensions_of_bonding": 3, "is_polar": false, "nearest_neighbours_Å": {"Na–Na": 3.72, "K–Na": 4.38}, "neighbours": {"K": "12 Na (6 at 4.38 and 6 at 4.39 Å) and 4 K (3 at 4.57 and 1 at 4.61 Å)", "Na1": "6 Na at 3.75 Å and 6 K at 4.38 Å [icosahedron]", "Na2": "6 Na (2 at 3.72 and 4 at 3.75 Å) and 6 K (2 at 4.38 and 4 at 4.39 Å) [icosahedron]"}, "lowest_mixture_of_other_formulas": [{"formula": "Na", "share_of_atoms": 0.667}, {"formula": "K", "share_of_atoms": 0.333}], "energy_above_that_mixture_meV_per_atom": -3}, "measured": ["Measured: formation enthalpy -3.01 kJ/mol (C14).", "Measured: formation enthalpy -3.13 kJ/mol, or -0.0108 eV/atom (C14).", "Measured: volume 49.76 Å³/atom (diffraction)."], "notes_on_the_results": {"notes": ["The relaxed crystal is itself among the listed phases, one from the Materials Project, and the Materials Project or the COD lists a sample in its space group.", "No lower state came from starting with parallel or opposed spins. The first, coarse run had moments, which died in the relaxation."]}, "run_times": {"relaxation_and_ground_state": ["r²SCAN single point, 8 runs (12 atoms): from 9 s (75 k-points, light settings) to 35 s (75 k-points, spin-polarised, light settings) on 4 vCPUs (AMD EPYC), summing to 2.8 min.", "r²SCAN single point, 2 runs (24 atoms, 54 k-points, spin-polarised, light settings): 28 to 30 s each on 16 vCPUs (AMD EPYC).", "r²SCAN relaxation, 3 runs (12 atoms): from 11 s to 15 s (both of those: 75 k-points, spin-polarised, 5 steps) on 16 vCPUs (AMD EPYC), summing to 37 s.", "r²SCAN single point with band energies (12 atoms, 108 k-points, bands at 60 k-points): 13 s on 16 vCPUs (AMD EPYC).", "Together these used 40 vCPU-minutes."]}}